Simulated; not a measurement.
{"film": "amorphous InGaZnO₄ of low density (5.53 g/cm³)", "defect": "an oxygen vacancy", "method": "Plane-wave PAW DFT in VASP 6.6.1, with the potentials In_d, Ga_d_GW, Zn, O and H, at 450 eV, in a periodic amorphous cell of about 72 metal atoms, made self-consistent at the one k-point (¼, ¼, ¼). Each run begins with a rough one in PBEsol, which in a charged cell gives a BRMIX warning, as it starts from neutral atoms. Every run is a single point at a structure that r²SCAN relaxed in our DFT code, in a cell that a learned potential had quenched. A defect's structure is a minimum from a search about one site. It needn't be the lowest there, nor its charge the stable one. The cell has one defect for about 100 O, and a uniform background cancels any charge. Its O are matched to the perfect film's by the least movement, which also names any vacant site, and a distance from the defect is from the nearest of that site and its H. r²SCAN and LAK are meta-GGAs, and HSE06 is a screened hybrid. A quadrupole coupling, as NMR sees it, is C_Q = eQV_zz/h, where V_zz is the largest principal value in size of the electric field gradient at the nucleus, with the atoms at rest and no spin. η is that tensor's asymmetry, from 0 to 1, and near 1 the sign of C_Q means little. Q is 2.85783 for ²H, −25.58 for ¹⁷O, 772 for ¹¹⁵In, 107 for ⁷¹Ga and 122 for ⁶⁷Zn, in mb (Pyykkö, Mol. Phys. 116, 1328, 2018), the last good to 8%. The cores are frozen, so their polarisation is left out. The atoms described are any H, any hydroxyl's O, the nearest metal to any H on metal and, where electrons are trapped, the nearby metal or pair of metals whose spheres gain most s electrons in r²SCAN. Beside an H, those must also match the metals that hold the electrons in our DFT code. If that leaves no O or no metal, the most changed one is added, which is that within 4 Å whose 1s level the defect moves most, up or down. In, Ga and Zn count as bonded to O within 2.65, 2.35 and 2.5 Å, and to H within 2.45, 2.2 and 2.25, and H to O within 1.3.", "film's_making": "The film is modelled by 8 cubic, periodic and stoichiometric cells of 168 atoms, with no surface and no hydrogen of their own. A learned potential cooled each from a melt, at 10 K/ps from 1,900 to 700 K, in a swollen box that it then released, which left it less dense, with wider voids. r²SCAN relaxed the cells to zero pressure, though a cube keeps a shear stress of about 1 GPa, and aged them: it put a vacancy (neutral, and +2) or a proton at each O, or a hydride beside each metal atom, relaxed, undid that and relaxed again, and kept any form that was over 0.04 eV lower with no O–O or metal–metal bond. A wider search can still find lower ones. A sputtered or ALD film isn't made so, and its structure may differ.", "known_errors": "Against PySCF's r²SCAN with all electrons in 11 small molecules, the gradients at In, Ga and Zn were on average 10 to 12% too small with the usual potentials, and 2 to 4% with semicore ones, which free the next s and p shells. With either they were about 4% too small at O, and 3% too large at H. In four cells of amorphous InGaZnO₄, semicore potentials raised In's by 10%, Ga's by 9% and Zn's by 4%. No value here is corrected for that. In five defects' cells with the usual potentials, a cutoff of 600 eV or four k-points moved an element's in r²SCAN by under 1% on average. No larger cell was tried, and no second code has repeated a film.", "lab_check": "Against seven measured couplings of Zn, Ga and O in crystalline oxides and hydroxides, r²SCAN's median miss was 20%, which misses our bar of 15%, LAK's 20% and HSE06's 18%. r²SCAN's were 20 to 26% too small at three Ga, 43% at the one Zn, and up to 17% too large at three O. With semicore potentials, which we tried afterwards, its median miss was 18%. We found none at In or H, or in a film.", "series": "Quadrupole couplings: oxygen vacancies in amorphous InGaZnO₄ of low density (5.53 g/cm³)", "cell": {"name": "cell 3, site 116", "atoms_with_no_defect": "In24 Ga24 Zn24 O96", "side_Å": 13.13, "film's_density_g/cm³": 5.53}, "charge": "+2", "metals_about_the_vacant_site_in_the_perfect_film": "GaZn2", "atoms_within_4_Å_of_the_defect_or_described_below,_by_their_numbers_in_this_cell,_xyz_in_Å": "the vacant site: 0.00 0.00 0.00; O 134: 0.48 2.04 0.56; Zn 60: 1.63 1.25 -0.73; Ga 45: 0.36 0.79 2.10; O 104: 1.98 -0.77 -0.97; Zn 54: 0.64 -2.22 -0.91; O 163: 0.75 -1.02 2.22; O 158: -1.44 0.90 2.36; Zn 53: -0.59 -2.34 1.97; O 100: -0.29 -3.25 0.34; O 78: 1.81 1.56 -2.62; O 114: -0.24 -2.29 -2.81; Ga 47: 3.51 -1.29 0.04; O 80: 1.83 1.39 3.04; Ga 41: -0.29 3.80 0.45; O 136: -2.59 -2.13 2.04; O 119: 3.55 -0.40 1.63; In 9: 2.32 -0.40 -3.18", "nuclei": [{"nucleus": "¹⁷O of atom 104", "is": "the most changed O within 4 Å", "neighbours_(and_how_many_O_each_metal_has)": "Ga at 1.91 Å (4 O), Zn at 1.98 Å (4 O), Zn at 2.06 Å (4 O), In at 2.27 Å (5 O)", "from_the_defect_Å": 2.33, "in_the_perfect_film": "Ga at 1.82 Å (4 O), Zn at 1.99 Å (4 O), In at 2.09 Å (5 O)", "moved_from_there_Å": 0.46, "in_the_perfect_film_in_r²SCAN": {"C_Q_MHz": 4.78, "η": 0.72}, "C_Q_MHz": {"r²SCAN": 1.73, "LAK": -1.59, "HSE06": 1.79}, "η": {"r²SCAN": 0.92, "LAK": 0.96, "HSE06": 0.97}}, {"nucleus": "⁷¹Ga of atom 45", "is": "the most changed metal within 4 Å", "neighbours": "O at 1.82, 1.84, 1.85 and 1.99 Å; nearest metal Zn at 3.13 Å", "from_the_defect_Å": 2.27, "in_the_perfect_film": "O at 1.83, 1.83, 1.85 and 1.85 Å; nearest metal Zn at 3.03 Å", "moved_from_there_Å": 0.61, "in_the_perfect_film_in_r²SCAN": {"C_Q_MHz": -7.4, "η": 0.57}, "C_Q_MHz": {"r²SCAN": 29.5, "LAK": 29.5, "HSE06": 30.6}, "η": {"r²SCAN": 0.49, "LAK": 0.49, "HSE06": 0.49}}], "other_atoms_within_4_Å": {"columns": "the atom (and its neighbours), its distance from the defect in Å, C_Q in MHz in the perfect film in r²SCAN, the same here in r²SCAN, LAK and HSE06, and η here in r²SCAN", "rows": ["O 134 (Ga2Zn, was InGaZn) 2.17 4.46 6.22 5.81 6.38 0.57", "Zn 60 (4 O, was 3 O) 2.18 52.8 -28.3 -28.5 -29.7 0.54", "Zn 54 (4 O) 2.48 22.0 -23.8 -23.9 -25.0 0.56", "O 163 (GaZn2) 2.56 4.63 4.56 4.26 4.73 0.80", "O 158 (InGaZn) 2.90 5.53 5.12 4.64 5.34 0.83", "Zn 53 (4 O) 3.11 28.6 25.7 26.1 26.2 0.44", "O 100 (GaZn2) 3.28 5.06 4.99 4.62 5.16 0.59", "O 78 (InZn3) 3.54 1.93 2.74 2.55 2.84 0.48", "O 114 (GaZn3) 3.63 1.78 1.91 1.74 2.00 0.38", "Ga 47 (4 O) 3.74 -11.2 10.4 10.5 10.9 0.39", "O 80 (Ga2Zn) 3.81 4.79 5.04 4.80 5.17 0.48", "Ga 41 (4 O) 3.83 22.1 11.0 11.0 11.5 0.12", "O 136 (InZn3) 3.92 1.42 1.74 1.69 1.82 0.56", "O 119 (Ga3) 3.93 4.41 4.63 4.38 4.77 0.55", "In 9 (5 O) 3.96 -166 -256 -253 -272 0.58"]}, "run_times": ["r²SCAN ground state, with core levels and field gradients, in VASP, 2 runs (167 to 168 atoms): 673 to 896 s each on 16 vCPUs (AMD EPYC, Intel Xeon).", "LAK ground state, with core levels and field gradients, in VASP (167 atoms): 741 s on 16 vCPUs (Intel Xeon).", "HSE06 ground state, with core levels and field gradients, in VASP (167 atoms): 2,817 s on 16 vCPUs (Intel Xeon)."]}